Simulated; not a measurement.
{"formula": "Ba2CoNpO6", "space_group": "Fm-3m", "property": "magnetic ordering temperature, exchange couplings and magnons", "method": {"name": "r²SCAN linear response, with a classical Monte Carlo", "program": "The DFT code and UppASD 6.0.2", "known_error": "On insulators it came within a fifth of the measured ordering temperature for 10 of 16 in our first test, but within a quarter for only 3 of 11 in a second, where it gave 0.5 to 5 times the measured one."}, "notes": ["The spins are turned slightly, with all the electrons free to relax, and the energy is mapped on E = −Σ J e·e over pairs of unit vectors, so a positive J favours parallel spins.", "The response is on a k-mesh of 125 points, with 112 empty bands and a smearing of 0.05 eV.", "The response leaves out the U with which the crystal was relaxed.", "The Curie–Weiss temperature is much rougher than an ordering temperature, and can have the wrong sign where couplings compete.", "The remaining notes are on the crystal's structure and ground state.", "The ground state's moments on neptunium are the spins alone, without the orbital moments that spin–orbit coupling brings. The real moments on neptunium, and their order, may be quite different, or they may vanish.", "In our tests on oxides, the gap in r²SCAN with a U missed measured ones by 0.5 eV on average, and was about as often too wide as too narrow.", "With spin–orbit coupling a gap in r²SCAN+U is usually too narrow, so it needn't be nearer the real one than the gap without.", "r²SCAN+U can choose the wrong magnetic order, or give one to a crystal that really has none."], "values": {"curie_temperature_K": null}, "structure": {"cell": {"a": 8.348}, "sites": [["Ba", "8c", 0.25, 0.25, 0.25], ["Co", "4a", 0, 0, 0], ["Np", "4b", 0.5, 0.5, 0.5], ["O", "24e", 0.2521, 0, 0]], "relaxed_in": "r²SCAN+U (U = 2.3 eV on Co and 1 eV on Np)", "starting_structure": "a calculated one from the Alexandria database"}, "ground_state": {"method": "r²SCAN+U", "program": "dft", "energy_above_hull_meV_per_atom": 0, "magnetic_order": "ferromagnetic"}, "notes_on_the_results": {"notes": ["Because of the f moments of Np, none of the figures below is given as a value.", "In this calculation it is an insulator. Its spins are Co 2.83 and Np 1.17 μB, with what they induce around them. Spin–orbit coupling is left out, and the functional describes the f moments of Np badly, so what follows may be far from the truth.", "The chief couplings in meV, each with the first atom's number of such neighbours: Co–Np +16.5 (6 at 4.17 Å); Co–Co −1.1 (12 at 5.90 Å), +1.3 (6 at 8.35 Å).", "All of one atom's couplings add up to: Co +93.5, Np +100 meV. The model fades them out between 7 and 14 Å, and each sum is of the faded ones, though the chief couplings are given whole.", "In the model this order is stable against every small turn, so no spiral, canting or other order lies lower.", "In a classical Monte Carlo (UppASD) it orders at 272 K, against 375 K in mean field. The Curie–Weiss temperature is +252 K for these classical spins.", "Magnons, by UppASD's linear spin-wave theory without anisotropy: their band is 240 meV wide, and the stiffness D of ħω = Dq² is 302 meV Å². That is an exchange stiffness A of 3.3 pJ/m.", "With the same couplings, quantum spins that all had one S would have mean-field and Curie–Weiss temperatures (S + 1)/S times as large as these classical ones. But the model's moments differ in size, and if the real spins do too, no such factor holds."]}, "run_times": {"this_property": ["r²SCAN single point (10 atoms, 5×5×5 k-mesh, spin-polarised, light settings): 36 s on 4 vCPUs (Intel Xeon).", "r²SCAN single point with exchange couplings (10 atoms, 5×5×5 k-mesh, spin-polarised): 49 s on 16 vCPUs (Intel Xeon).", "UppASD, classical Heisenberg Monte Carlo temperature scan with the model's ground state and spin waves (2 spins and 170 couplings per cell, supercells of some thousands of spins): 26 s on 16 vCPUs (AMD EPYC).", "Together these used 22 vCPU-minutes."]}}